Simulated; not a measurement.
{"formula": "Nb9O21(PO4)", "space_group": "I-4", "property": "point defect", "of": {"defect": "Ti on Nb's site", "site": ["Nb", "8g", 0.1093, 0.2181, -0.0068]}, "method": {"name": "DD-RSH-CAM supercell at one k-point, with the atoms held where r²SCAN left them after a search in PBEsol, and corrected for its size", "program": "VASP 6.6.1, with our DFT code for the band gap and the permittivities, and pydefect 0.10.1 for the correction", "known_error": "Four deep acceptors' levels were 0.4 to 1.2 eV deeper than measured."}, "notes": ["VASP then ran DD-RSH-CAM on five of the defect's structures and on the perfect cell, with the atoms held. Those are the states that were stable in r²SCAN or might become so, with any other spin that lay lowest in PBEsol but that neither of the two could hold, and the hybrid hasn't tested any other charge. The valence-band top is the perfect cell's highest level, moved by r²SCAN's step from its k-point to the true top, and the gap of 4.8 eV is DD-RSH-CAM's by our DFT code. DD-RSH-CAM's share of exact exchange falls from 100% at short range to 20% at long range, which is the inverse of the crystal's electronic permittivity, and is half way between at 0.4 Å. Where a band edge is made of d levels whose shell isn't full, DD-RSH-CAM's gap can be far too wide: by 1 to 3 eV in the monoxides from MnO to NiO (Liu et al., 2020, J. Phys.: Condens. Matter 32, 015502). In our tests it is 0.7 eV too wide in TiO₂, whose shell is empty, and in LiCoO₂, whose cobalt has no moment, it is 6.5 eV where HSE06 gives 4.2.", "Where Ti has a partly filled d or f shell, its levels are less sure, since its structures and spins come from semilocal functionals, and a hybrid too can misplace such a shell.", "Only the nearest neighbours are listed, so longer bonds may be left out.", "The remaining notes are on the crystal's structure and ground state.", "The gap in r²SCAN is typically 20 to 30% too narrow, by our tests."], "caution": "Some of these results are doubtful; see the notes after them.", "values": {"host_band_gap_eV": 4.79, "stable_charges": null, "transition_levels": [{"charges": "+2/-1", "above_valence_band_eV": null, "below_conduction_band_eV": null}]}, "structure": {"cell": {"a": 15.671, "c": 3.823}, "sites": [["Nb", "2a", 0, 0, 0], ["Nb", "8g", 0.1093, 0.2181, -0.0068], ["Nb", "8g", 0.1131, 0.6709, -0.0036], ["P", "2c", 0, 0.5, 0.25], ["O", "2b", 0, 0, 0.5], ["O", "8g", 0.0106, 0.7198, -0.0097], ["O", "8g", 0.0508, 0.4352, 0.469], ["O", "8g", 0.053, 0.116, -0.0023], ["O", "8g", 0.1128, 0.252, 0.4912], ["O", "8g", 0.1554, 0.3553, -0.0095], ["O", "8g", 0.1753, 0.7799, 0.0175]], "relaxed_in": "r²SCAN", "starting_structure": "a measured one from the Crystallography Open Database"}, "ground_state": {"method": "r²SCAN", "program": "our DFT code", "energy_above_hull_meV_per_atom": 0, "magnetic_order": "none"}, "notes_on_the_results": {"notes": ["By its imaginary polar vibration the perfect crystal would distort at 0 K, and these numbers are for the undistorted form.", "Charges from +3 to −1 were calculated, in a supercell of 105 atoms whose images lie 11.5 Å apart. There, at one mean-value k-point, away from Γ, VASP relaxed 17 defect structures with PBEsol, and then, with r²SCAN, the best at each charge that the defect held. A relaxation stops, often at its first step in the second functional, once it is predicted to gain under 4 meV more in the first or 8 meV in the second, and that gain is counted. One that runs out of steps may have up to 50 meV left. The size correction (after Kumagai and Oba) uses a static permittivity taken as 49 to over 200 by axis. In our DFT code's perturbation theory with r²SCAN a polar vibration is imaginary, at 150i cm⁻¹, so the crystal has no static permittivity of its own, and that vibration is taken as real and very soft. Of three sites it is on the one that is lowest at a charge of −1, by 0.06 and 0.08 eV in PBEsol. Its other charges were started only there, and on another site its levels may differ.", "The study in r²SCAN has these doubts. The closed shell at a charge of +1 came out unstable beside a stable open one, from whose structure it wasn't started. So a lower form or spin of it may have been missed, and its energy and levels aren't settled. The hybrid ran only on its structures, so a level beside a charge of +1 isn't settled here either.", "As the Fermi level rises through the gap, the defect's charge seems to go from +2 to −1. (+2/−1) isn't settled, and came out 2.17 eV above the valence-band top and 2.61 eV below the conduction-band bottom. It takes more than one electron at once (negative U), and there the charge +1 lies 0.49 eV higher and 0 lies 0.41 eV higher.", "Counting from the valence-band top, the study from r²SCAN's energies, in HSE06's gap of 3.7 eV, has (+2/−1) at 1.32 eV. That puts (+2/−1) 2.36 eV below HSE06's conduction-band bottom. Not all of that study's levels are settled.", "At a charge of −1, it has 6 O at 1.83 to 2.19 Å, where Nb had 6 O at 1.83 to 2.27 Å. At a charge of +2, with one unpaired electron and 93% of the atoms' spin on two O, it has 6 O at 1.81 to 2.14 Å, where Nb had 5 O at 1.83 to 2.12 Å, and lies 0.5 Å off the site, and one O atom has moved 1.4 Å off its site, and two O have formed a bond of 1.33 Å.", "At a charge of 0, DD-RSH-CAM leaves a force of 2.0 eV/Å, net of any in the perfect cell, on an atom of a localised state that misses being stable by 0.41 eV, so that state might gain up to some tenths of an eV by relaxing.", "Another form of this crystal is 1 meV per atom lower, so this one may be unstable to a distortion that this supercell can't hold."]}, "run_times": {"this_property": ["Our DFT code, r²SCAN DFPT permittivity and Born charges with their ground state (35 atoms, 40 k-points, further k-points of its own for the field's response): 40 s on 16 vCPUs (AMD EPYC).", "Our DFT code, RPA@r²SCAN dielectric matrix at one q-point with its ground state (35 atoms, 3 k-points, 1,958 empty bands, 150 eV screening cutoff): 3.3 min on 16 vCPUs (AMD EPYC).", "Our DFT code, DD-RSH-CAM single point (35 atoms, 24 k-points): 4.0 min on 16 vCPUs (AMD EPYC).", "Our DFT code, DD-RSH-CAM's screened stand-in single point with band energies (35 atoms, 24 k-points, bands at 4 k-points): 6.6 min on 16 vCPUs (AMD EPYC).", "Our DFT code, r²SCAN single point (35 atoms, 24 k-points): 21 s on 4 vCPUs (AMD EPYC).", "Our DFT code, HSE06 single point with band energies (35 atoms, 24 k-points, bands at 4 k-points): 5.2 min on 16 vCPUs (AMD EPYC).", "Our DFT code, r²SCAN single point with band energies (35 atoms, 40 k-points, bands at 4 k-points): 15 s on 16 vCPUs (AMD EPYC).", "Our DFT code, r²SCAN DFPT Γ-point phonons, permittivity and Born charges with their ground state (35 atoms, 40 k-points, further k-points of its own for the field's response): 3.6 min on 16 vCPUs (AMD EPYC).", "pydefect, finite-size charge corrections, 31 runs: 2 to 4 s each on 4 vCPUs (AMD EPYC), summing to 93 s.", "Its runs, timed or not, include those on the perfect crystal, and the semilocal search for the defect's structures."]}}